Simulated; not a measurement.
{"material": "amorphous P₂O₅", "nominal_atomic_percent": {"O": 71.43, "P": 28.57}, "how_its_cells_were_made": "The learned potential PET-MAD-S 1.6 cooled 6 melts of about 98 atoms (starting temperature 2600 to 3500 K) at 58 to 77 K/ps, with its pressure corrected to DFT's, to 45% of their starting temperature, and then to 300 K in a few ps. VASP, in r²SCAN+rVV10 without spin, then relaxed each glass's atoms and volume at 0 K. Springs kept the hot anions from pairing. So fast a quench leaves more disorder than a real glass has, and the composition may really crystallise or unmix.", "cell": "Number 3 of 6. One cell's values scatter about the glass's.", "atoms_in_the_cell": {"O": 70, "P": 28}, "structure": {"method": "A learned potential's quench, last relaxed in r²SCAN+rVV10 by our DFT code.", "cubic_cell_side_angstrom": 10.98, "positions_angstrom": {"O": [[10.7, 0.03, 2.31], [9.49, 0.89, 5.58], [1.72, 2.57, 5.42], [2.47, 6.66, 8.24], [4.31, 7.71, 5.23], [3.3, 10.35, 0.39], [3.27, 1.22, 6.9], [5.2, 0.66, 1.46], [3.58, 1.03, 4.43], [6.91, 10.47, 8.25], [7.28, 6.07, 7.14], [0.23, 6.24, 10.13], [6.51, 5.41, 4.16], [5.26, 7.44, 7.61], [9.78, 6.04, 6.96], [5.19, 9.04, 1.24], [2.65, 8.8, 9.61], [6.51, 5.02, 1.66], [1.2, 10.87, 7.12], [7.52, 3.25, 8.2], [1.23, 2.12, 8.19], [1.21, 0.14, 4.26], [4.35, 4.85, 2.83], [0.86, 10.38, 10.62], [5.4, 9.65, 6.48], [0.72, 4.53, 7.59], [2.75, 0.29, 9.1], [3.25, 8.91, 7.26], [10.06, 10.58, 8.53], [1.29, 8.09, 1.95], [9.15, 7.05, 3.24], [2.82, 5.26, 5.48], [1.9, 3.95, 9.88], [1.43, 7.45, 5.65], [9.68, 4.47, 0.41], [4.2, 3.17, 5.44], [7.33, 7.94, 1.61], [3.31, 9.81, 3.24], [1.76, 6.05, 3.53], [8.68, 7.97, 8.07], [10.29, 9.5, 6.2], [5.27, 7.05, 2.57], [10.46, 3.36, 9.28], [10.95, 2.39, 3.36], [2.76, 6.11, 1.33], [4.44, 4.68, 0.31], [6.31, 9.21, 3.6], [7.94, 10.53, 10.57], [9.66, 3.51, 6.34], [9.27, 6.91, 0.67], [0.79, 8.63, 7.99], [6.2, 6.53, 10.7], [6.59, 3.82, 10.6], [5.4, 10.38, 10.16], [5.42, 5.17, 8.77], [6.25, 1.04, 6.29], [0.33, 5.15, 5.27], [9.32, 9.8, 4.04], [8.65, 5.62, 9.23], [7.81, 9.94, 6.03], [3.29, 3.91, 7.64], [2.53, 3.55, 1.67], [10.86, 2.16, 0.54], [8.14, 0.34, 2.32], [9.44, 9.12, 1.72], [8.56, 2.47, 10.48], [2.04, 0.99, 2.35], [6.47, 1.52, 9.71], [5.09, 5.28, 6.32], [0.28, 5.75, 1.65]], "P": [[8.63, 6.51, 8.06], [8.84, 7.69, 1.97], [3.79, 4.43, 6.38], [5.96, 5.16, 0.14], [0.57, 1.13, 3.06], [4.57, 8.33, 6.5], [1.49, 6.67, 2.1], [3.08, 2.06, 5.49], [6.59, 10.68, 6.71], [5.82, 5.91, 7.6], [4.86, 10.47, 0.68], [2.23, 10.18, 10.26], [6.84, 10.96, 9.74], [9.21, 10.46, 5.47], [2.07, 0.92, 7.85], [10.45, 4.7, 6.55], [1.54, 6.12, 5.08], [9.25, 10.45, 2.56], [2.26, 8.09, 8.22], [3.43, 4.66, 1.52], [0.97, 3.63, 8.83], [10.91, 9.9, 7.59], [10.41, 5.88, 0.3], [10.0, 3.04, 10.76], [5.77, 5.57, 2.94], [7.32, 2.87, 9.58], [6.05, 8.41, 2.42], [2.63, 0.07, 3.53]]}}, "density": {"method": "The volume that VASP's r²SCAN+rVV10 gave after the learned potential's quench.", "known_error": "It was 4% from the measured density (root mean square) in 45 oxide glasses and dense films.", "g_per_cm3": 2.49}, "thermal_conductivity": {"method": "Calculated by the harmonic theory of Allen and Feldman, in r²SCAN+rVV10 without spin, by our plane-wave PAW DFT code. That relaxed the cell's atoms again at its volume, to 0.003 eV/Å, and found its force constants by perturbation theory, at 500 eV and Γ. They were interpolated to 4×4×4 wavevectors, with the long-ranged forces of the Born charges. A mode's diffusivity sums its couplings to the others by the heat flux, and we gave that sum's delta function a Gaussian's standard deviation of 1.5 meV, which is four spacings of the lower half of the modes. The modes have Bose–Einstein statistics, and the structure is frozen at every temperature. Anharmonicity, the long free paths of sound waves, any electrons' heat and a film's interfaces are left out.", "known_error": "It usually reads low, and it failed its check on films. For about 55 bulk oxide glasses at room temperature, it gave a median 0.8 of the measured value, and 0.65 to 1.1 for eight in ten. About a quarter of those were measured as diffusivities, which we multiplied by our own heat capacities. For 19 oxide and nitride films the median was 0.8 too, but that range was 0.5 to 1.6, and it predicted the changes between one laboratory's films no better than assuming none. In–Zn and In–Ga–Zn oxides read 0.45 to 0.75, and no oxide of Hf or Zr could be checked. Other temperatures are nearly unchecked, and the cold values can be much lower still, as Si₃N₄'s was at 100 K.", "at_300_k_w_per_m_k": 0.618, "along_x_y_and_z_at_300_k_w_per_m_k": [0.728, 0.572, 0.553], "by_temperature_w_per_m_k": {"100 K": 0.314, "150 K": 0.424, "200 K": 0.507, "250 K": 0.569, "300 K": 0.618, "400 K": 0.687, "500 K": 0.732, "600 K": 0.762}}, "dielectric_response": {"method": "Perturbation theory in r²SCAN+rVV10 by our DFT code, on a shifted 2×2×2 mesh, with the ions' part from the harmonic modes at Γ. One soft mode can dominate that part in a cell.", "known_error": "These weren't themselves checked against measurements. In 356 oxide cells both constants were a median 2% above those of a method in VASP, whose static constant erred by about 25% against measured oxides. That one was 1.6 to 1.8 times too high for five of nine films with much La or Zr, and only 0.4 to 0.6 of the four highest measured constants, those of Nb₂O₅, SrTa₂O₆, LaLuO₃ and a bismuth borate.", "electronic_dielectric_constant": 2.36, "static_dielectric_constant": 4.84, "mean_born_charges_e": {"O": -1.42, "P": 3.55}}, "run_times": ["r²SCAN+rVV10 relaxation, perturbation theory with a field and Allen–Feldman sums in our DFT code (98 atoms): 575 s on 16 vCPUs (AMD EPYC)."]}